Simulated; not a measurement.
{"material": "amorphous Hf₄₈Ba₄₀Ti₁₂ oxide", "nominal_atomic_percent": {"Ba": 15.38, "Hf": 18.46, "O": 61.54, "Ti": 4.62}, "how_its_cells_were_made": "The learned potential PET-MAD-S 1.6 cooled 6 melts of about 100 atoms (starting temperature 4400 to 4500 K) at 97 to 99 K/ps, with its pressure corrected to DFT's, to 45% of their starting temperature, and then to 300 K in a few ps. VASP, in r²SCAN+rVV10 without spin, then relaxed each glass's atoms and volume at 0 K. Springs kept the hot anions from pairing. So fast a quench leaves more disorder than a real glass has, and the composition may really crystallise or unmix.", "cell": "Number 3 of 6. One cell's values scatter about the glass's.", "atoms_in_the_cell": {"Ba": 15, "Hf": 18, "O": 61, "Ti": 5}, "structure": {"method": "A learned potential's quench, last relaxed in r²SCAN+rVV10 by our DFT code.", "cubic_cell_side_angstrom": 11.649, "positions_angstrom": {"Ba": [[3.81, 2.96, 11.21], [7.64, 0.11, 4.99], [2.77, 0.74, 6.65], [1.92, 4.27, 7.06], [3.82, 7.2, 8.69], [7.28, 1.5, 8.79], [7.3, 8.61, 2.41], [3.47, 11.24, 2.55], [9.9, 5.82, 8.48], [6.91, 8.6, 10.04], [0.43, 1.78, 3.14], [2.69, 10.97, 10.39], [4.13, 6.87, 1.6], [9.32, 3.33, 5.16], [9.99, 6.72, 4.17]], "Hf": [[5.36, 10.4, 7.54], [1.07, 5.9, 10.95], [10.17, 7.65, 0.55], [11.64, 2.51, 9.96], [5.91, 4.12, 5.49], [0.91, 7.7, 6.43], [10.75, 0.65, 7.46], [11.53, 9.12, 9.07], [8.91, 9.17, 7.04], [6.22, 3.29, 2.41], [6.75, 7.13, 5.99], [6.83, 5.31, 11.19], [8.72, 1.29, 1.85], [6.19, 11.53, 0.59], [9.51, 10.93, 10.72], [0.19, 10.61, 1.26], [9.79, 4.53, 1.09], [4.0, 8.54, 5.27]], "O": [[6.29, 3.61, 10.02], [1.45, 6.71, 2.83], [11.01, 8.65, 2.01], [0.27, 0.65, 5.71], [2.8, 7.15, 6.12], [0.12, 8.42, 4.64], [11.43, 5.91, 0.87], [6.41, 7.07, 0.33], [4.05, 3.19, 5.7], [9.49, 9.79, 9.02], [2.69, 1.43, 4.22], [5.46, 9.83, 1.26], [10.69, 8.18, 7.41], [10.15, 0.93, 9.61], [10.07, 0.11, 0.9], [2.95, 8.82, 3.58], [5.34, 8.36, 6.88], [9.51, 1.36, 3.59], [5.63, 4.53, 0.95], [4.44, 10.5, 5.68], [8.38, 3.48, 2.05], [7.35, 10.47, 7.44], [0.04, 5.89, 6.32], [11.6, 2.44, 7.87], [1.7, 1.76, 10.11], [7.52, 11.3, 10.76], [1.63, 9.83, 6.06], [9.07, 6.51, 1.76], [10.14, 10.53, 6.09], [8.91, 9.09, 0.05], [11.45, 10.04, 10.97], [4.96, 0.59, 7.98], [1.41, 0.41, 1.13], [1.42, 8.05, 8.4], [6.91, 2.69, 4.35], [5.46, 5.67, 6.78], [7.61, 5.46, 5.18], [5.53, 7.68, 4.33], [1.77, 9.3, 1.35], [2.03, 3.97, 3.5], [11.01, 4.35, 2.86], [6.23, 6.08, 9.42], [8.84, 5.27, 11.04], [8.17, 8.53, 5.21], [2.72, 6.83, 10.99], [4.63, 9.64, 9.2], [4.49, 0.53, 11.61], [4.53, 2.19, 2.49], [7.56, 11.37, 2.33], [0.53, 10.66, 3.36], [0.55, 4.52, 9.6], [10.65, 3.03, 0.11], [5.03, 4.48, 3.65], [9.04, 1.4, 6.81], [6.83, 1.79, 1.08], [6.63, 3.42, 7.27], [3.9, 4.36, 8.76], [0.41, 10.89, 8.35], [8.0, 7.45, 7.63], [1.91, 4.59, 0.76], [11.18, 7.32, 10.36]], "Ti": [[0.2, 10.49, 5.2], [3.56, 2.99, 3.91], [1.23, 8.54, 2.98], [5.66, 4.51, 8.5], [1.04, 5.02, 2.31]]}}, "density": {"method": "The volume that VASP's r²SCAN+rVV10 gave after the learned potential's quench.", "known_error": "It was 4% from the measured density (root mean square) in 45 oxide glasses and dense films.", "g_per_cm3": 6.82}, "thermal_conductivity": {"method": "Calculated by the harmonic theory of Allen and Feldman, in r²SCAN+rVV10 without spin, by our plane-wave PAW DFT code. That relaxed the cell's atoms again at its volume, to 0.003 eV/Å, and found its force constants by perturbation theory, at 500 eV and Γ. They were interpolated to 4×4×4 wavevectors, with the long-ranged forces of the Born charges. A mode's diffusivity sums its couplings to the others by the heat flux, and we gave that sum's delta function a Gaussian's standard deviation of 0.94 meV, which is four spacings of the lower half of the modes. The modes have Bose–Einstein statistics, and the structure is frozen at every temperature. Anharmonicity, the long free paths of sound waves, any electrons' heat and a film's interfaces are left out.", "known_error": "It usually reads low, and it failed its check on films. For about 55 bulk oxide glasses at room temperature, it gave a median 0.8 of the measured value, and 0.65 to 1.1 for eight in ten. About a quarter of those were measured as diffusivities, which we multiplied by our own heat capacities. For 19 oxide and nitride films the median was 0.8 too, but that range was 0.5 to 1.6, and it predicted the changes between one laboratory's films no better than assuming none. In–Zn and In–Ga–Zn oxides read 0.45 to 0.75, and no oxide of Hf or Zr could be checked. Other temperatures are nearly unchecked, and the cold values can be much lower still, as Si₃N₄'s was at 100 K.", "at_300_k_w_per_m_k": 0.577, "along_x_y_and_z_at_300_k_w_per_m_k": [0.581, 0.554, 0.597], "by_temperature_w_per_m_k": {"100 K": 0.318, "150 K": 0.415, "200 K": 0.488, "250 K": 0.54, "300 K": 0.577, "400 K": 0.623, "500 K": 0.648, "600 K": 0.664}}, "dielectric_response": {"method": "Perturbation theory in r²SCAN+rVV10 by our DFT code, on a shifted 2×2×2 mesh, with the ions' part from the harmonic modes at Γ. One soft mode can dominate that part in a cell.", "known_error": "These weren't themselves checked against measurements. In 356 oxide cells both constants were a median 2% above those of a method in VASP, whose static constant erred by about 25% against measured oxides. That one was 1.6 to 1.8 times too high for five of nine films with much La or Zr, and only 0.4 to 0.6 of the four highest measured constants, those of Nb₂O₅, SrTa₂O₆, LaLuO₃ and a bismuth borate.", "electronic_dielectric_constant": 3.81, "static_dielectric_constant": 16.2, "mean_born_charges_e": {"Ba": 2.78, "Hf": 4.54, "O": -2.38, "Ti": 4.31}}, "run_times": ["r²SCAN+rVV10 relaxation, perturbation theory with a field and Allen–Feldman sums in our DFT code (99 atoms): 943 s on 16 vCPUs (AMD EPYC)."]}